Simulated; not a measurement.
{"series": "Core levels of the products of the adsorption of compounds of W on bare monoclinic HfO₂(-111)", "what_changes": "the ligands", "about": "These values are gathered from the members' own records, and the series may have further members that aren't given here. A pair of members is compared in the methods that have both. The methods disagree on it if two put it in opposite orders, each by more than any stated margin, and it's otherwise too close to tell if one is within that margin. Signs are counted likewise. A percentage is null where the mean size is within the margin. Agreement between methods doesn't show that they're right.", "quantities": [{"quantity": "W 4f7/2 binding energy from the clean face's vacuum level, in eV", "methods_and_checks": ["Plane-wave PAW DFT in VASP 6.6.1, as the difference of total energies with and without a core hole, corrected on a surface for the hole's periodic images. Each functional takes the same structure, which r²SCAN+rVV10 in our DFT code relaxed, mostly from a learned potential's proposal. Each element's binding energies are tied to one measured line, so the functionals' agreement on their size shows little, and it's their changes between members that test them. The runs have a frozen core, and on our test molecules r²SCAN's 2p shifts of Al, Si, P and S were on average 6 to 7% larger than all-electron PySCF's, by up to 0.6 eV, and some metals' were off by as large a share or more. A small shift whose initial- and final-state parts nearly cancel can be off by a larger one. A member with unlike atoms of an element gives the sort that its note names. Unless the quantity names an element, that atom can be of another element from one member to the next, as the one that binds comes first. Outside metals each face has its own zero, its vacuum level, so a change of binding energy between faces includes that of their potentials, and spectra wouldn't show it as it stands. Members can differ in their site and coverage, and their own records have the known errors."], "members": [{"member": "WF6", "note": "4f7/2 of W in F5W, bonded to 5 F, and to 2 O of the surface; its own record has a doubt; its sort is unchecked against measurements. Its energy was slow to settle, probably as electrons drifted into a level that the hole pulls down, so every functional's value may include some or all of that transfer.", "r²SCAN": 41.69, "HSE06": 42.18, "PBEsol": 41.14}, {"member": "WCl6", "note": "4f7/2 of W in Cl5W, bonded to 5 Cl, and to O of the surface; its own record has a doubt; its sort is unchecked against measurements. Its energy was slow to settle, probably as electrons drifted into a level that the hole pulls down, so every functional's value may include some or all of that transfer.", "r²SCAN": 41.07, "HSE06": 41.57, "PBEsol": 40.58}], "agreement": {"margin": 0.1, "all methods": {"on_each_member's_sign": {"agree": 2, "disagree": 0}, "on_each_pair's_order": {"agree": 1, "disagree": 0}}, "HSE06 against r²SCAN": {"on_each_member's_sign": {"agree": 2, "disagree": 0}, "on_each_pair's_order": {"agree": 1, "disagree": 0}, "mean_difference": 0.495, "mean_absolute_difference_as_percent_of_the_mean_size": 1.2, "mean_absolute_difference_in_changes_between_members_as_percent_of_their_mean_size": 1.6}, "PBEsol against r²SCAN": {"on_each_member's_sign": {"agree": 2, "disagree": 0}, "on_each_pair's_order": {"agree": 1, "disagree": 0}, "mean_difference": -0.52, "mean_absolute_difference_as_percent_of_the_mean_size": 1.3, "mean_absolute_difference_in_changes_between_members_as_percent_of_their_mean_size": 9.7}}}, {"quantity": "shift of the named atom's line from the free molecule's, in eV", "methods_and_checks": ["Plane-wave PAW DFT in VASP 6.6.1, as the difference of total energies with and without a core hole, corrected on a surface for the hole's periodic images. Each functional takes the same structure, which r²SCAN+rVV10 in our DFT code relaxed, mostly from a learned potential's proposal. Each element's binding energies are tied to one measured line, so the functionals' agreement on their size shows little, and it's their changes between members that test them. The runs have a frozen core, and on our test molecules r²SCAN's 2p shifts of Al, Si, P and S were on average 6 to 7% larger than all-electron PySCF's, by up to 0.6 eV, and some metals' were off by as large a share or more. A small shift whose initial- and final-state parts nearly cancel can be off by a larger one. A member with unlike atoms of an element gives the sort that its note names. Unless the quantity names an element, that atom can be of another element from one member to the next, as the one that binds comes first. Outside metals each face has its own zero, its vacuum level, so a change of binding energy between faces includes that of their potentials, and spectra wouldn't show it as it stands. Members can differ in their site and coverage, and their own records have the known errors."], "members": [{"member": "WF6", "note": "4f7/2 of W in F5W, bonded to 5 F, and to 2 O of the surface; counted from free WF6's W bonded to 6 F; its own record has a doubt; its sort is unchecked against measurements. Its energy was slow to settle, probably as electrons drifted into a level that the hole pulls down, so every functional's value may include some or all of that transfer.", "r²SCAN": -4.18, "HSE06": -4.26, "PBEsol": -4.04}, {"member": "WCl6", "note": "4f7/2 of W in Cl5W, bonded to 5 Cl, and to O of the surface; counted from free WCl6's W bonded to 6 Cl; its own record has a doubt; its sort is unchecked against measurements. Its energy was slow to settle, probably as electrons drifted into a level that the hole pulls down, so every functional's value may include some or all of that transfer.", "r²SCAN": -2.1, "HSE06": -1.98, "PBEsol": -2.04}], "agreement": {"margin": 0.1, "all methods": {"on_each_member's_sign": {"agree": 2, "disagree": 0}, "on_each_pair's_order": {"agree": 1, "disagree": 0}}, "HSE06 against r²SCAN": {"on_each_member's_sign": {"agree": 2, "disagree": 0}, "on_each_pair's_order": {"agree": 1, "disagree": 0}, "mean_difference": 0.02, "mean_absolute_difference_as_percent_of_the_mean_size": 3.2, "mean_absolute_difference_in_changes_between_members_as_percent_of_their_mean_size": 9.6}, "PBEsol against r²SCAN": {"on_each_member's_sign": {"agree": 2, "disagree": 0}, "on_each_pair's_order": {"agree": 1, "disagree": 0}, "mean_difference": 0.1, "mean_absolute_difference_as_percent_of_the_mean_size": 3.2, "mean_absolute_difference_in_changes_between_members_as_percent_of_their_mean_size": 3.8}}}, {"quantity": "shift from the substrate's own line, of a surface atom that the species has changed, in eV", "methods_and_checks": ["Plane-wave PAW DFT in VASP 6.6.1, as the difference of total energies with and without a core hole, corrected on a surface for the hole's periodic images. Each functional takes the same structure, which r²SCAN+rVV10 in our DFT code relaxed, mostly from a learned potential's proposal. Each element's binding energies are tied to one measured line, so the functionals' agreement on their size shows little, and it's their changes between members that test them. The runs have a frozen core, and on our test molecules r²SCAN's 2p shifts of Al, Si, P and S were on average 6 to 7% larger than all-electron PySCF's, by up to 0.6 eV, and some metals' were off by as large a share or more. A small shift whose initial- and final-state parts nearly cancel can be off by a larger one. A member with unlike atoms of an element gives the sort that its note names. Unless the quantity names an element, that atom can be of another element from one member to the next, as the one that binds comes first. Outside metals each face has its own zero, its vacuum level, so a change of binding energy between faces includes that of their potentials, and spectra wouldn't show it as it stands. Members can differ in their site and coverage, and their own records have the known errors."], "members": [{"member": "WF6", "note": "4f7/2 of surface Hf bonded to 5 O, and to 2 F of the species; its sort is unchecked against measurements", "r²SCAN": 0.59, "HSE06": 0.65, "PBEsol": 0.54}, {"member": "WCl6", "note": "4f7/2 of surface Hf bonded to 6 O, and to Cl of the species; its sort is unchecked against measurements", "r²SCAN": -0.03, "HSE06": -0.02, "PBEsol": -0.06}], "agreement": {"margin": 0.1, "all methods": {"on_each_member's_sign": {"agree": 1, "disagree": 0, "too_close_to_tell": 1}, "on_each_pair's_order": {"agree": 1, "disagree": 0}}, "HSE06 against r²SCAN": {"on_each_member's_sign": {"agree": 1, "disagree": 0, "too_close_to_tell": 1}, "on_each_pair's_order": {"agree": 1, "disagree": 0}, "mean_difference": 0.035, "mean_absolute_difference_as_percent_of_the_mean_size": 11.3, "mean_absolute_difference_in_changes_between_members_as_percent_of_their_mean_size": 8.1}, "PBEsol against r²SCAN": {"on_each_member's_sign": {"agree": 1, "disagree": 0, "too_close_to_tell": 1}, "on_each_pair's_order": {"agree": 1, "disagree": 0}, "mean_difference": -0.04, "mean_absolute_difference_as_percent_of_the_mean_size": 12.9, "mean_absolute_difference_in_changes_between_members_as_percent_of_their_mean_size": 3.2}}}]}